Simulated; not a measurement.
{"formula": "TiFe2P2", "space_group": "P-3m1", "property": "magnetocrystalline anisotropy and orbital moments", "method": {"name": "r²SCAN with spin–orbit coupling, in the projected form, by second variation, summed by tetrahedra", "program": "dft", "known_error": "On 20 ferromagnetic metals in our tests, given their measured structures and orders, it had the measured easy direction for 16 and the anisotropy constant within a factor of two for 10, but another order can reverse its sign. r²SCAN has no unique form for spins that can tilt. On 60 random magnets with small cells, in the DFT code but with smearing, older PAW data and coarser k-meshes, the spin–orbit part in its multicollinear form, which we trust less, differed from the projected form's by a median of 21%, and had the other sign for 6. In the projected form, second variation came within 10% of self-consistent runs for 56 of the 58 of those that had both."}, "notes": ["The anisotropy is for 0 K, and includes the dipolar energy. We haven't tested the orbital moments against measurements.", "The remaining notes are on the crystal's structure and ground state.", "r²SCAN puts the magnetic metals Cr, Fe and Co too low in energy beside many of their compounds, so one that has been made can seem unstable, most of all where that element is among its competing phases.", "r²SCAN can give a metal moments that are too large, or that the real one lacks, and can choose the wrong order."], "caution": "The crystal's structure or ground state is in some doubt; see the notes after the results.", "values": {"anisotropy_constant_MJ_per_m3": 0.35, "anisotropy_energy_meV_per_magnetic_atom": 0.074, "easy_axis": "[0.50 1 0.80]", "hard_axis": "a", "direction_is_clear_of_the_k_point_error": true, "orbital_moments_μB": {"spins along [0.50 1 0.80]": {"Ti": 0.014, "Fe": 0.056}, "spins along [0.50 1 −0.39]": {"Ti": -0.007, "Fe": 0.05}}}, "structure": {"cell": {"a": 3.704, "c": 5.725}, "sites": [["Ti", "1a", 0, 0, 0], ["Fe", "2d", "1/3", "2/3", 0.3478], ["P", "2d", "1/3", "2/3", 0.7448]], "relaxed_in": "r²SCAN", "starting_structure": "a guess, made by putting other elements into a known structure and scaling its cell"}, "ground_state": {"method": "r²SCAN", "program": "dft", "energy_above_hull_meV_per_atom": 139, "magnetic_order": "antiferromagnetic"}, "notes_on_the_results": {"notes": ["In the calculated order, spins are opposed in 2/3 of the Fe–Fe pairs at 2.76 Å and in 2/3 at 3.70 Å. The real crystal's pattern can be another.", "Spin–orbit coupling is added to the collinear state by second variation. In r²SCAN the spin moments within atomic spheres are Fe ±1.91 μB.", "The easiest direction is [0.50 1 0.80]. Spins along [0.50 1 −0.39] cost 0.074 meV per magnetic atom more, and along a, the hardest, 0.104. The barrier between the first two is K = 0.347 MJ/m³, to within about 0.025 from the k-points and how they are summed. The order has less symmetry than the crystal, and this is for the domain whose spins are reversed by the shortest step along [110] and kept by that along a.", "In meV per magnetic atom, the energy along [0.50 1 −0.39] less that along [0.50 1 0.80] is made of +0.062 from spin–orbit coupling in second variation with smearing, −0.009 from removing the smearing and +0.021 from the dipolar fields between the atoms (without a sample's shape). Half the change in each element's spin–orbit energy is Ti +0.015, Fe +0.044, P +0.002. That splits what two elements cause together equally between them, and would add up to the first part if second order were exact.", "Orbital moments are means over a site's atoms, projected on orthogonalised (Löwdin) atomic orbitals, in second variation, and positive where parallel to the atom's spin.", "The dipolar part is summed over the spin density of the run without spin–orbit coupling. It leaves out each atom's field on itself, taking an atom to be all the points that lie nearest to it. With touching spheres as the atoms, it would be +0.020 meV per magnetic atom, in place of +0.021.", "In its projected form, r²SCAN sees the spin density only along the direction that is being tested, so a tilt of the spins away from that direction has no exchange field.", "The finest k-mesh has 2,400 points. The directions' energies are summed on it by tetrahedra, which have no smearing but converge more slowly with the k-mesh. The density, the spin and orbital moments and the elements' shares have a Gaussian smearing of 0.1 eV. The PAW data and the cutoff, of 561 eV, are the defaults of the DFT code.", "The remaining notes are on the crystal's structure and ground state.", "In its magnetic order, a distortion strains the crystal by up to 0.3%, which is averaged out in the structure that is given."]}, "run_times": {"this_property": ["r²SCAN single point (10 atoms, 300 k-points, spin-polarised): 37 s on 4 vCPUs (Intel Xeon).", "NumPy and SciPy, dipolar sum over the spin density: 6 s on 4 vCPUs (Intel Xeon).", "r²SCAN single point with force-theorem magnetic anisotropy, continued from the converged state (10 atoms, 300 k-points, 2,400-point k-mesh for the non-self-consistent bands, spin-polarised): 5.7 min on 4 vCPUs (Intel Xeon).", "Together these used 26 vCPU-minutes."]}}